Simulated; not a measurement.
{"formula": "Sc2O3", "space_group": "C2/m", "property": "point defect", "of": {"defect": "C on O's site", "site": ["O", "2a", 0, 0, 0]}, "method": {"name": "HSE06 supercell at one k-point, with the atoms held where r²SCAN left them after a search in PBEsol, and corrected for its size", "program": "VASP 6.6.1, with our DFT code for the band gap and the permittivities, and pydefect 0.10.1 for the correction"}, "notes": ["The remaining notes are on the crystal's structure and ground state.", "The gap in r²SCAN is typically 20 to 30% too narrow, by our tests."], "caution": "Some of these results are doubtful; see the notes after them.", "values": {"host_band_gap_eV": 5.23, "stable_charges": [4, 2, 1, -1, -2], "further_charges_may_be_stable": true, "transition_levels": [{"charges": "+4/+2", "above_valence_band_eV": 2.1, "below_conduction_band_eV": 3.13}, {"charges": "+2/+1", "above_valence_band_eV": 2.58, "below_conduction_band_eV": 2.64}, {"charges": "+1/-1", "above_valence_band_eV": 2.75, "below_conduction_band_eV": 2.48}, {"charges": "-1/-2", "above_valence_band_eV": 2.99, "below_conduction_band_eV": 2.24}]}, "structure": {"cell": {"a": 13.244, "b": 3.192, "c": 7.995, "beta": 100.61}, "sites": [["Sc", "4i", 0.1358, 0, 0.4867], ["Sc", "4i", 0.1917, 0, 0.1365], ["Sc", "4i", 0.4689, 0, 0.184], ["O", "2a", 0, 0, 0], ["O", "4i", 0.033, 0, 0.6586], ["O", "4i", 0.2907, 0, 0.3785], ["O", "4i", 0.3263, 0, 0.0349], ["O", "4i", 0.3741, 0, 0.7206]], "relaxed_in": "r²SCAN", "starting_structure": "a calculated one from the Open Quantum Materials Database"}, "ground_state": {"method": "r²SCAN", "program": "our DFT code", "energy_above_hull_meV_per_atom": 66, "magnetic_order": "none"}, "notes_on_the_results": {"notes": ["Charges from +4 to −2 were calculated, in a supercell of 75 atoms whose images lie 9.5 Å apart. There, at one mean-value k-point, away from Γ, VASP relaxed 30 defect structures with PBEsol, and then, with r²SCAN, the best at each charge that the defect held. A relaxation stops, often at its first step in the second functional, once it is predicted to gain under 4 meV more in the first or 8 meV in the second, and that gain is counted. One that runs out of steps may have up to 50 meV left. The size correction (after Kumagai and Oba) uses a static permittivity of 22 to 26 by axis. Of three sites it is on the one that is lowest at a charge of −2, by 0.79 and 1.27 eV in PBEsol. Its other charges were started only there, and on another site its levels may differ. Of the five sites that O has, only three were calculated.", "VASP then ran HSE06 on eight of the defect's structures and on the perfect cell, with the atoms held. Those are the states that were stable in r²SCAN or might become so, and the hybrid hasn't tested any other charge. The valence-band top is the perfect cell's highest level, moved by r²SCAN's step from its k-point to the true top, and the gap of 5.2 eV is HSE06's by our DFT code.", "As the Fermi level rises through the gap, the defect's charge goes from +4 to +2, then +1, then −1, then −2. (+4/+2) lies 2.10 eV above the valence-band top and 3.13 eV below the conduction-band bottom. It takes more than one electron at once, but there the charge +3 lies 0.06 eV higher, so near that a negative U isn't shown. (+2/+1) lies 2.58 eV above the valence-band top and 2.64 eV below the conduction-band bottom. (+1/−1) lies 2.75 eV above the valence-band top and 2.48 eV below the conduction-band bottom. It takes more than one electron at once (negative U), and there the charge 0 lies 0.11 eV higher. (−1/−2) lies 2.99 eV above the valence-band top and 2.24 eV below the conduction-band bottom.", "Counting from the valence-band top, the study from r²SCAN's energies, in the same gap, has (+4/+3) at 1.89 eV; (+3/+2) at 1.96 eV; (+2/+1) at 2.50 eV; (+1/0) at 2.53 eV; (0/−1) at 2.55 eV; (−1/−2) at 2.94 eV.", "At a charge of −2, it has 6 Sc at 2.22 to 2.38 Å, where O had 6 Sc at 2.26 to 2.57 Å. At a charge of −1, with one unpaired electron and 55% of the atoms' spin on one C, it has 6 Sc at 2.26 to 2.46 Å, where O had 6 Sc at 2.26 to 2.57 Å. At a charge of +1, with one unpaired electron and 66% of the atoms' spin on one C and one O, it has 1 O at 1.38 Å and 6 Sc at 2.40 to 2.62 Å, where O had 6 Sc at 2.26 to 2.57 Å, and lies 0.3 Å off the site, and one O atom has moved 1.2 Å towards the defect's site. At a charge of +2, with two unpaired electrons and 68% of the atoms' spin on one C and one O, it has 1 O at 1.30 Å and 4 Sc at 2.42 to 2.62 Å, where O had 6 Sc at 2.26 to 2.57 Å (of which 2 Sc are now 2.56 Å away), and one O atom has moved 1.4 Å towards the defect's site. At a charge of +4, it has 2 O at 1.28 to 1.35 Å and 3 Sc at 2.22 to 2.45 Å, where O had 6 Sc at 2.26 to 2.57 Å (of which 3 Sc are now 2.84 to 3.37 Å away), and lies 0.9 Å off the site, and one O atom has moved 1.8 Å towards the defect's site.", "At a charge of +3, HSE06 leaves a force of 1.0 eV/Å, net of any in the perfect cell, on an atom of a localised state that misses being stable by 0.06 eV, so that state might gain up to some tenths of an eV by relaxing.", "No charge more positive than +4 was calculated, though it may reach one, so a level may be missing. Each charge's spin was chosen at a k-point that splits degenerate levels, and in PBEsol unless another came close there, so a higher one may be the true one. Only the nearest neighbours are listed, so longer bonds may be left out.", "HSE06 often makes so wide a gap too narrow, by a few tenths of an eV or, in the widest, by over 2 eV, so levels may lie further from one edge or both than is given, and one just inside the true gap may be missed.", "The remaining notes are on the crystal's structure and ground state.", "The crystal lies 66 meV per atom above another structure of this formula, a measured one (COD 4501808) in space group Ia-3."], "on_the_method": {"known_error": "Only two deep acceptors' levels were checked, which were 0.06 and 0.13 eV deeper than measured."}}, "run_times": {"this_property": ["Our DFT code, r²SCAN single point (15 atoms, 60 k-points): 5 s on 4 vCPUs (Intel Xeon 6975P-C).", "Our DFT code, HSE06 single point with band energies (15 atoms, 36 k-points, bands at 4 k-points): 59 s on 16 vCPUs (AMD EPYC).", "Our DFT code, r²SCAN single point with band energies (15 atoms, 144 k-points, bands at 4 k-points): 13 s on 4 vCPUs (Intel Xeon 6975P-C).", "Our DFT code, r²SCAN DFPT Γ-point phonons, permittivity and Born charges with their ground state (15 atoms, 60 k-points, further k-points of its own for the field's response): 23 s on 16 vCPUs (AMD EPYC).", "pydefect, finite-size charge corrections, 46 runs: 2 to 4 s each on 4 vCPUs, summing to 1.7 min.", "Its runs, timed or not, include those on the perfect crystal, and the semilocal search for the defect's structures."]}}